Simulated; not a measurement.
{"formula": "Eu2H3I", "space_group": "P-3m1", "property": "refractive index and optical absorption", "method": {"name": "r²SCAN by independent particles, moved to HSE06's gap, without excitons, local fields, phonons or spin–orbit coupling", "program": "dft", "known_error": "We have no test on magnets, and in our tests on 54 other crystals with direct gaps over 1.2 eV, it missed the refractive index measured below the gap by 3% on average."}, "notes": ["Spin–orbit coupling, which is left out, may change the gap and this spectrum.", "The onsets share the error of HSE06's gap. In our tests on three rock-salt chalcogenides of divalent europium, HSE06's gap was 1 to 1.5 eV narrower than the measured one, and we have no test on its other compounds.", "The remaining notes are on the crystal's structure and ground state.", "r²SCAN can make the volume of a compound of divalent Eu 5% too small.", "r²SCAN puts europium's filled 4f states too high, so the real gap may be much wider than r²SCAN's.", "r²SCAN can choose the wrong magnetic order, or give one to a crystal that really has none."], "caution": "The crystal's structure or ground state is in some doubt; see the notes after the results.", "values": {"refractive_index_at_long_wavelengths": 2.41, "electronic_permittivity": 5.79, "refractive_index_at_589_nm": 2.78, "refractive_index_at_589_nm_by_polarisation": {"across c": 2.83, "along c": 2.72}, "birefringence_at_long_wavelengths": 0.112, "birefringence_at_589_nm": 0.108, "abbe_number": null, "onset_of_direct_absorption_at_1_per_μm_eV": 1.76, "onset_above_band_gap_eV": 0.39, "onset_of_direct_absorption_at_10_per_μm_eV": 2.22, "direct_absorption_at_589_nm_per_μm": 6.9, "efficiency_of_an_ideal_solar_cell_0.5_μm_thick_by_direct_absorption_percent": 20.0}, "structure": {"cell": {"a": 4.133, "c": 7.502}, "sites": [["Eu", "2d", "1/3", "2/3", 0.1777], ["H", "1a", 0, 0, 0], ["H", "2d", "1/3", "2/3", 0.8593], ["I", "1b", 0, 0, 0.5]], "relaxed_in": "r²SCAN", "starting_structure": "a calculated one, made by putting other elements into a structure from the Materials Project or the Crystallography Open Database and relaxing it with the learned potential PET-OMat"}, "ground_state": {"method": "r²SCAN", "program": "dft", "energy_above_hull_meV_per_atom": 1, "magnetic_order": "ferromagnetic", "kind_of_order_is_decided_in_this_method": false}, "notes_on_the_results": {"notes": ["Every transition is moved up by 1.18 eV, which makes the least direct gap 1.76 eV, as in HSE06. The band gap in HSE06 is 1.36 eV, and without phonons nothing is absorbed between the two.", "The transition across r²SCAN's least direct gap, at A, is allowed: its Kane energy 2|p|²/m is 3.76 eV, as a mean over polarisations (5.6 across c and 0.00 along c). That is summed over the 2 transitions within about 0.03 eV of the lowest.", "Some polarisation reaches 1 per μm at 1.76 eV, and at 2.21 eV all of them do, a spread of 0.45 eV. By axis, it is first reached at 1.76 eV across c and 2.21 eV along c.", "Up to 9 eV, the mean ε₂, smoothed by 0.1 eV, has peaks of 4.7 at 2.7 eV and 8.5 at 7.3 eV.", "Light of 589 nm lies above the direct gap, so the index there is the real part of a complex one, which we haven't tested and which can change fast with the wavelength. The mean index doesn't rise from 656 nm to 486, where it is 2.86 and 2.68, so it has no Abbe number.", "Sunlight (AM1.5G) offers 34.2 mA/cm² above the band gap of 1.36 eV, of which a film 500 nm thick on a mirror, with no reflection at its front, absorbs 20.6 by direct transitions. With only the radiative loss of a perfect absorber with that gap, a film's efficiency would be 20.0%. With so indirect a gap a real film also absorbs with a phonon's help, as silicon does, and could be far more efficient. That is as uncertain as the absorption near the edge.", "The shift exceeds the gap that it corrects, so the strength of the absorption near the edge is uncertain. Where that absorption is strong, the index is uncertain too, even at long wavelengths. In a magnet one shift for all transitions is crude, and those within an ion's own shell, which colour many such crystals, are missing. If p, d or f levels of I form a band edge, spin–orbit coupling mixes them, which can shrink the spread between polarisations. r²SCAN misplaces the f levels of Eu, so the transitions from or to them are unreliable.", "The remaining notes are on the crystal's structure and ground state.", "The magnetic order is undecided, since the lowest states are too close to rank with confidence.", "The gap depends on the order: in r²SCAN and on the same k-points, another state, with opposed spins and no net moment, has a gap that is 0.24 eV wider."]}, "run_times": {"this_property": ["HSE06 single point with band energies (6 atoms, 75 k-points, bands at 5 k-points, spin-polarised): 11 s on 16 vCPUs (AMD EPYC).", "r²SCAN single point with independent-particle optics (6 atoms, 450 k-points, 81 bands, k·p interpolation between the k-points, spin-polarised): 42 s on 4 vCPUs (AMD EPYC).", "r²SCAN single point with independent-particle optics (6 atoms, 450 k-points, 1 k-point for the optics, 33 empty bands, spin-polarised): 27 s on 4 vCPUs (AMD EPYC).", "Together these used 7.5 vCPU-minutes."]}}